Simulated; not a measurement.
{"formula": "Pt2Al", "space_group": "Pnma", "property": "lattice thermal conductivity", "of": {"temperature_K": 300}, "method": {"name": "the phonons' Boltzmann equation with three-phonon, four-phonon and isotope scattering but none by electrons, and wave-like tunnelling between branches, on forces from r²SCAN", "program": "The DFT code, phono3py 4.13 and FourPhonon 1.3, with our own scripts for the force constants", "known_error": "In our test on six metals, against the lattice's part in published calculations that have the electrons' scattering, three came within 15% and three were about 2 to 4 times too high, and four carbides and nitrides that we checked for their high values were 4 to 9 times too high."}, "notes": ["The conductivity is a mean over directions, for the perfect lattice as it is at 0 K, whether or not that survives to this temperature.", "The force constants were fitted to the forces in 118 randomly displaced supercells, without the long-range forces of Born charges, which need a gap.", "In r²SCAN the crystal has no gap, or one of under 0.1 eV. Heat that electrons carry, which is most of a good metal's, is left out, and so is their scattering of phonons. In our test, InAs, InSb and black phosphorus, whose calculated gaps are under 0.1 eV, came within 13% of their measured conductivities. Cu, TiC and θ-TaN came within 15% of the lattice's part in published calculations that have that scattering, but W was 4 times as high. Al was about 2 to 3.5 times as high as published even without it. TiN, HfN, TaC and NbC, which were checked for their high values, were 4 to 9 times as high as published lattice parts.", "The strongest bonds set the cubic forces' share, which says little of a loosely held atom.", "The carriers' medians are weighted by the heat that each mode carries, and that of the free path needn't be the product of the other two. These medians follow whichever modes still carry the heat, so more scattering can raise them.", "Branches are counted from the lowest at each wavevector.", "The phonons' mesh has 693 wavevectors, and a listed mode's share of the heat is that of all its equivalent wavevectors together. The modes nearest Γ also stand for the longer waves that the mesh misses, so their shares, and those of the lowest frequencies, depend on the mesh.", "Tunnelling between branches is in the conductivity, and is left out of the shares of the heat and of the medians. Tunnelling isn't calculated again for any figure in grains, with one isotope or without four-phonon scattering.", "The grains' walls are taken to scatter every phonon.", "The heat capacity and the diffusivity too are the vibrations' alone.", "The supercells' electrons are smeared by 0.2 eV, which weakens any anomaly that comes from the Fermi surface.", "Wavevectors q are in the reciprocal axes of the conventional cell.", "The values leave out spin–orbit coupling."], "values": {"conductivity_W_per_m_K": 2.4, "conductivity_by_axis_W_per_m_K": {"a": 2.6, "b": 2.7, "c": 2.0}, "isotopically_pure_conductivity_W_per_m_K": 2.4, "conductivity_in_100_nm_grains_W_per_m_K": 1.9, "lattice_thermal_diffusivity_mm2_per_s": 0.92, "isochoric_heat_capacity_MJ_per_m3_K": 2.66, "heat_carriers": {"median_free_path_nm": 13, "median_speed_km_per_s": 1.8, "median_lifetime_ps": 6.8, "percent_of_heat_capacity_that_carries_half_the_heat": 1.3}, "frequency_below_which_heat_is_carried_cm-1": {"50%": 50, "90%": 122}, "percent_of_heat_by_frequency_cm-1": {"0 to 20": 8, "20 to 40": 29, "40 to 60": 24, "60 to 80": 13, "80 to 100": 9, "100 to 120": 7, "120 to 140": 6, "over 140": 5}, "percent_of_heat_by_branch": {"1": 15, "2": 18, "3": 28, "4": 4, "5": 6, "6": 2, "7 to 36": 29}, "modes_that_carry_the_most_heat": [{"branch": 3, "at": "q = (0, 1/11, 0)", "equivalent_wavevectors": 2, "frequency_cm-1": 32, "speed_km_per_s": 4.2, "lifetime_ps": 38, "percent_of_heat": 4.3}, {"branch": 3, "at": "q = (1/9, 0, 0)", "equivalent_wavevectors": 2, "frequency_cm-1": 30, "speed_km_per_s": 4.2, "lifetime_ps": 41, "percent_of_heat": 4.0}, {"branch": 3, "at": "q = (0, 0, 1/7)", "equivalent_wavevectors": 2, "frequency_cm-1": 26, "speed_km_per_s": 4.2, "lifetime_ps": 41, "percent_of_heat": 3.4}, {"branch": 3, "at": "q = (1/9, 0, 1/7)", "equivalent_wavevectors": 4, "frequency_cm-1": 37, "speed_km_per_s": 3.9, "lifetime_ps": 22, "percent_of_heat": 3.0}, {"branch": 3, "at": "q = (1/9, 1/11, 0)", "equivalent_wavevectors": 4, "frequency_cm-1": 45, "speed_km_per_s": 4.1, "lifetime_ps": 17, "percent_of_heat": 2.8}, {"branch": 3, "at": "q = (1/9, 1/11, 1/7)", "equivalent_wavevectors": 8, "frequency_cm-1": 50, "speed_km_per_s": 3.9, "lifetime_ps": 11, "percent_of_heat": 2.8}, {"branch": 3, "at": "q = (0, 1/11, 1/7)", "equivalent_wavevectors": 4, "frequency_cm-1": 41, "speed_km_per_s": 4.0, "lifetime_ps": 16, "percent_of_heat": 2.5}, {"branch": 2, "at": "q = (1/9, 0, 1/7)", "equivalent_wavevectors": 4, "frequency_cm-1": 20, "speed_km_per_s": 2.1, "lifetime_ps": 34, "percent_of_heat": 1.5}], "heat_capacity_weighted_anharmonic_linewidth_percent_of_frequency": 2.6, "cubic_forces_at_classical_thermal_displacements_percent_of_harmonic": 19, "four_phonon_percent_of_heat_carrying_phonons_scattering": 10, "tunnelling_percent_of_conductivity": 7}, "structure": {"cell": {"a": 5.419, "b": 4.07, "c": 7.939}, "sites": [["Pt", "4c", 0.0454, 0.25, 0.2092], ["Pt", "4c", 0.1593, 0.25, 0.5684], ["Al", "4c", 0.1892, 0.25, 0.8962]], "relaxed_in": "r²SCAN", "starting_structure": "a calculated one from the Materials Project"}, "ground_state": {"method": "r²SCAN", "program": "dft", "energy_above_hull_meV_per_atom": 0, "magnetic_order": "none"}, "notes_on_the_results": {"notes": ["The conductivity would be 11% higher without four-phonon scattering, and 1% lower in the relaxation-time approximation.", "Our own correction for the longest sound waves, which phono3py's mesh samples poorly, gives 12% of the conductivity.", "A separate calculation of its harmonic spectrum, by frozen waves, found no imaginary mode at its own wavevectors."]}, "run_times": {"this_property": ["Drawing of randomly displaced supercells: 2 s on 4 vCPUs (AMD EPYC).", "r²SCAN single point, 122 runs: from 17 s (36 atoms, 36 k-points) to 2.1 min (60 atoms, 4×4×4 k-mesh) on 16 vCPUs (AMD EPYC), summing to 71 min.", "phono3py and FourPhonon, phonon Boltzmann transport with three-phonon scattering and randomly sampled four-phonon processes, after a fit of force constants to given forces (12 atoms, 693 three-phonon q-points): 2.5 min on 16 vCPUs (Intel Xeon).", "Together these used 20 vCPU-hours."]}}